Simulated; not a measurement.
{"formula": "Y2ScAl", "space_group": "P4mm", "property": "electric field gradients and quadrupole couplings", "method": {"name": "r²SCAN", "program": "dft", "known_error": "These runs use the DFT code's usual PAW data, as the ground state did."}, "notes": ["The gradients are for atoms at rest. Vzz is the tensor's principal value of largest size. A coupling is the size of eQVzz/h, for the isotope's tabulated quadrupole moment Q (Stone, IAEA, INDC(NDS)-0833, 2021). A site's number counts its element's sites in the structure's order.", "The gradients are those of the magnetic state, whose order, uneven filling of the orbitals or slight distortion can give a site a gradient or an asymmetry that the structure's symmetry forbids. Where it makes a site's atoms differ, the largest is given. An NQR line leaves out the hyperfine field of that order, which would split it.", "The remaining notes are on the crystal's structure and ground state.", "r²SCAN can give a metal moments that are too large, or that the real one lacks, and can choose the wrong order."], "caution": "Some of these results are doubtful; see the notes after them.", "structure": {"cell": {"a": 3.483, "c": 8.693}, "sites": [["Y", "1a", 0, 0, 0], ["Y", "1b", 0.5, 0.5, 0.3119], ["Sc", "1a", 0, 0, 0.5846], ["Al", "1b", 0.5, 0.5, 0.7747]], "relaxed_in": "r²SCAN", "starting_structure": "a calculated one from the Alexandria database"}, "values": {"sites": {"Y1": {"Vzz_1e21_V_per_m2": -2.38, "asymmetry": 0.27}, "Y2": {"Vzz_1e21_V_per_m2": -1.15, "asymmetry": 0.5}, "Sc": {"Vzz_1e21_V_per_m2": 0.2, "asymmetry": 0.24, "isotope": "45Sc", "quadrupole_coupling_size_MHz": 1.08, "highest_NQR_line_MHz": 0.23}, "Al": {"Vzz_1e21_V_per_m2": -1.69, "asymmetry": 0.09, "Vzz_axis": "along c", "isotope": "27Al", "quadrupole_coupling_size_MHz": 5.98, "highest_NQR_line_MHz": 1.79}}}, "ground_state": {"method": "r²SCAN", "program": "dft", "energy_above_hull_meV_per_atom": 66, "magnetic_order": "antiferromagnetic"}, "notes_on_the_results": {"notes": ["At Y1, Y2 and Sc, a coarser mesh of k-points may change the gradient by up to a quarter, or by 0.04 × 10²¹ V/m² where it is small.", "The remaining notes are on the crystal's structure and ground state.", "Another structure of this formula, one from Alexandria in space group Imm2, lies 24 meV per atom below the crystal."]}, "run_times": {"this_property": ["r²SCAN single point with electric field gradients (8 atoms, 1,890 k-points, spin-polarised): 3.5 min on 16 vCPUs (Intel Xeon).", "r²SCAN single point with electric field gradients on a coarser k-mesh as a check (8 atoms, 900 k-points, spin-polarised): 2.4 min on 16 vCPUs (Intel Xeon).", "Together these used 94 vCPU-minutes."]}}